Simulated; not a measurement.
{"series": "Core levels of TiN(111)", "what_changes": "how the surface is ended", "about": "These values are gathered from the members' own records, and the series may have further members that aren't given here. A pair of members is compared in the methods that have both. The methods disagree on it if two put it in opposite orders, each by more than any stated margin, and it's otherwise too close to tell if one is within that margin. Signs are counted likewise. A percentage is null where the mean size is within the margin. Agreement between methods doesn't show that they're right.", "quantities": [{"quantity": "shift from the substrate's own line, of a top atom of the substrate's cation, metal or semiconductor, in eV", "methods_and_checks": ["Plane-wave PAW DFT in VASP 6.6.1, as the difference of total energies with and without a core hole, corrected on a surface for the hole's periodic images. Each functional takes the same structure, which r²SCAN+rVV10 in our DFT code relaxed, mostly from a learned potential's proposal. Each element's binding energies are tied to one measured line, so the functionals' agreement on their size shows little, and it's their changes between members that test them. The runs have a frozen core, and on our test molecules r²SCAN's 2p shifts of Al, Si, P and S were on average 6 to 7% larger than all-electron PySCF's, by up to 0.6 eV, and some metals' were off by as large a share or more. A small shift whose initial- and final-state parts nearly cancel can be off by a larger one. A member with unlike atoms of an element gives the sort that its note names. Unless the quantity names an element, that atom can be of another element from one member to the next, as the one that binds comes first. Outside metals each face has its own zero, its vacuum level, so a change of binding energy between faces includes that of their potentials, and spectra wouldn't show it as it stands. Members can differ in their site and coverage, and their own records have the known errors."], "members": [{"member": "bare TiN(111), ending in Ti", "note": "2p3/2 of Ti bonded to 3 N; its sort is unchecked against measurements", "r²SCAN": -0.8, "RPBE": -0.81, "PBEsol": -0.82}, {"member": "TiN(111), with a full layer of F in the places of the next N", "note": "2p3/2 of Ti bonded to 3 N and 3 F; its sort is unchecked against measurements", "r²SCAN": -0.21, "RPBE": -0.18, "PBEsol": -0.16}, {"member": "TiN(111), with a full layer of NH in the places of the next N", "note": "2p3/2 of Ti bonded to 6 N; only the highest 12 of the 24 such atoms; its sort is unchecked against measurements", "r²SCAN": 0.2, "RPBE": 0.12, "PBEsol": 0.08}, {"member": "TiN(111), with a full layer of O in the places of the next N", "note": "2p3/2 of Ti bonded to 3 O and 3 N; its sort is unchecked against measurements", "r²SCAN": 0.66, "RPBE": 0.59, "PBEsol": 0.57}, {"member": "TiN(111), with a full layer of O in the places of the next N, and H on one O in three", "note": "2p3/2 of Ti bonded to 3 O and 3 N; its sort is unchecked against measurements", "r²SCAN": 0.31, "RPBE": 0.28, "PBEsol": 0.27}], "agreement": {"margin": 0.1, "all methods": {"on_each_member's_sign": {"agree": 4, "disagree": 0, "too_close_to_tell": 1}, "on_each_pair's_order": {"agree": 10, "disagree": 0}}, "RPBE against r²SCAN": {"on_each_member's_sign": {"agree": 5, "disagree": 0}, "on_each_pair's_order": {"agree": 10, "disagree": 0}, "mean_difference": -0.032, "mean_absolute_difference_as_percent_of_the_mean_size": 10.1, "mean_absolute_difference_in_changes_between_members_as_percent_of_their_mean_size": 8.1}, "PBEsol against r²SCAN": {"on_each_member's_sign": {"agree": 4, "disagree": 0, "too_close_to_tell": 1}, "on_each_pair's_order": {"agree": 10, "disagree": 0}, "mean_difference": -0.044, "mean_absolute_difference_as_percent_of_the_mean_size": 14.7, "mean_absolute_difference_in_changes_between_members_as_percent_of_their_mean_size": 11.9}}}, {"quantity": "shift from the substrate's own line, of a top atom of the substrate's anion, in eV", "methods_and_checks": ["Plane-wave PAW DFT in VASP 6.6.1, as the difference of total energies with and without a core hole, corrected on a surface for the hole's periodic images. Each functional takes the same structure, which r²SCAN+rVV10 in our DFT code relaxed, mostly from a learned potential's proposal. Each element's binding energies are tied to one measured line, so the functionals' agreement on their size shows little, and it's their changes between members that test them. The runs have a frozen core, and on our test molecules r²SCAN's 2p shifts of Al, Si, P and S were on average 6 to 7% larger than all-electron PySCF's, by up to 0.6 eV, and some metals' were off by as large a share or more. A small shift whose initial- and final-state parts nearly cancel can be off by a larger one. A member with unlike atoms of an element gives the sort that its note names. Unless the quantity names an element, that atom can be of another element from one member to the next, as the one that binds comes first. Outside metals each face has its own zero, its vacuum level, so a change of binding energy between faces includes that of their potentials, and spectra wouldn't show it as it stands. Members can differ in their site and coverage, and their own records have the known errors."], "members": [{"member": "bare TiN(111), ending in Ti", "note": "1s of N bonded to 6 Ti; its sort is unchecked against measurements", "r²SCAN": 0.22, "RPBE": 0.25, "PBEsol": 0.25}, {"member": "TiN(111), with a full layer of F in the places of the next N", "note": "1s of N bonded to 6 Ti; its sort is unchecked against measurements", "r²SCAN": 0.43, "RPBE": 0.44, "PBEsol": 0.42}, {"member": "TiN(111), with a full layer of NH in the places of the next N", "note": "1s of N bonded to H and 3 Ti; its sort is unchecked against measurements", "r²SCAN": -0.66, "RPBE": -0.72, "PBEsol": -0.77}, {"member": "TiN(111), with a full layer of O in the places of the next N", "note": "1s of N bonded to 6 Ti; its sort is unchecked against measurements", "r²SCAN": -0.07, "RPBE": -0.08, "PBEsol": -0.08}, {"member": "TiN(111), with a full layer of O in the places of the next N, and H on one O in three", "note": "1s of N bonded to 6 Ti; its sort is unchecked against measurements", "r²SCAN": 0.13, "RPBE": 0.13, "PBEsol": 0.12}], "agreement": {"margin": 0.1, "all methods": {"on_each_member's_sign": {"agree": 4, "disagree": 0, "too_close_to_tell": 1}, "on_each_pair's_order": {"agree": 9, "disagree": 0, "too_close_to_tell": 1}}, "RPBE against r²SCAN": {"on_each_member's_sign": {"agree": 4, "disagree": 0, "too_close_to_tell": 1}, "on_each_pair's_order": {"agree": 9, "disagree": 0, "too_close_to_tell": 1}, "mean_difference": -0.006, "mean_absolute_difference_as_percent_of_the_mean_size": 7.3, "mean_absolute_difference_in_changes_between_members_as_percent_of_their_mean_size": 8.1}, "PBEsol against r²SCAN": {"on_each_member's_sign": {"agree": 4, "disagree": 0, "too_close_to_tell": 1}, "on_each_pair's_order": {"agree": 9, "disagree": 0, "too_close_to_tell": 1}, "mean_difference": -0.022, "mean_absolute_difference_as_percent_of_the_mean_size": 11.3, "mean_absolute_difference_in_changes_between_members_as_percent_of_their_mean_size": 11.3}}}, {"quantity": "O 1s binding energy from the Fermi level, in eV", "methods_and_checks": ["Plane-wave PAW DFT in VASP 6.6.1, as the difference of total energies with and without a core hole, corrected on a surface for the hole's periodic images. Each functional takes the same structure, which r²SCAN+rVV10 in our DFT code relaxed, mostly from a learned potential's proposal. Each element's binding energies are tied to one measured line, so the functionals' agreement on their size shows little, and it's their changes between members that test them. The runs have a frozen core, and on our test molecules r²SCAN's 2p shifts of Al, Si, P and S were on average 6 to 7% larger than all-electron PySCF's, by up to 0.6 eV, and some metals' were off by as large a share or more. A small shift whose initial- and final-state parts nearly cancel can be off by a larger one. A member with unlike atoms of an element gives the sort that its note names. Unless the quantity names an element, that atom can be of another element from one member to the next, as the one that binds comes first. Outside metals each face has its own zero, its vacuum level, so a change of binding energy between faces includes that of their potentials, and spectra wouldn't show it as it stands. Members can differ in their site and coverage, and their own records have the known errors."], "members": [{"member": "TiN(111), with a full layer of O in the places of the next N", "note": "1s of O bonded to 3 Ti; its sort is unchecked against measurements", "r²SCAN": 529.99, "RPBE": 529.89, "PBEsol": 530.07}, {"member": "TiN(111), with a full layer of O in the places of the next N, and H on one O in three", "note": "1s of O bonded to H and 3 Ti; its sort is unchecked against measurements", "r²SCAN": 532.67, "RPBE": 532.45, "PBEsol": 532.58}], "agreement": {"margin": 0.1, "all methods": {"on_each_member's_sign": {"agree": 2, "disagree": 0}, "on_each_pair's_order": {"agree": 1, "disagree": 0}}, "RPBE against r²SCAN": {"on_each_member's_sign": {"agree": 2, "disagree": 0}, "on_each_pair's_order": {"agree": 1, "disagree": 0}, "mean_difference": -0.16, "mean_absolute_difference_as_percent_of_the_mean_size": 0.0, "mean_absolute_difference_in_changes_between_members_as_percent_of_their_mean_size": 4.5}, "PBEsol against r²SCAN": {"on_each_member's_sign": {"agree": 2, "disagree": 0}, "on_each_pair's_order": {"agree": 1, "disagree": 0}, "mean_difference": -0.005, "mean_absolute_difference_as_percent_of_the_mean_size": 0.0, "mean_absolute_difference_in_changes_between_members_as_percent_of_their_mean_size": 6.3}}}]}